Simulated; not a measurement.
{"formula": "RbNp2F11", "space_group": "Ibam", "property": "magnetic ordering temperature, exchange couplings and magnons", "method": {"name": "r²SCAN+U (U = 1 eV on Np) fit to collinear orders' energies, with a classical Monte Carlo", "program": "The DFT code and UppASD 6.0.2", "known_error": "Our tests had too few crystals with such spins to give its error."}, "notes": ["These values belong to the calculated collinear order, which may well not be the real one, and another order would have others.", "The couplings are from the energies of collinear orders, with the relaxed crystal held. 15 runs were made, in cells of up to 56 atoms. The k-meshes have 12 to 27 points.", "The Curie–Weiss temperature is much rougher than an ordering temperature, and can have the wrong sign where couplings compete.", "With the same couplings, quantum spins S would have mean-field and Curie–Weiss temperatures (S + 1)/S times as large as these classical ones.", "With a U the couplings and magnons may still be too strong. Classical spins order too low, which can hide that in the temperature.", "The remaining notes are on the crystal's structure and ground state.", "The ground state's moments on neptunium are the spins alone, without the orbital moments that spin–orbit coupling brings. The real moments on neptunium, and their order, may be quite different, or they may vanish.", "With spin–orbit coupling a gap in r²SCAN+U is usually too narrow, so it needn't be nearer the real one than the gap without.", "r²SCAN+U can choose the wrong magnetic order, or give one to a crystal that really has none."], "caution": "Some of these results are doubtful; see the notes after them.", "values": {"neel_temperature_K": null}, "structure": {"cell": {"a": 8.596, "b": 10.614, "c": 12.923}, "sites": [["Rb", "4a", 0, 0, 0.25], ["Np", "8j", 0.1498, 0.3239, 0], ["F", "4d", 0.5, 0, 0], ["F", "8j", 0.1415, 0.7131, 0], ["F", "16k", 0.0863, 0.2082, 0.1192], ["F", "16k", 0.244, 0.0721, 0.3878]], "relaxed_in": "r²SCAN+U (U = 1 eV on Np)", "starting_structure": "a calculated one from the Alexandria database"}, "ground_state": {"method": "r²SCAN+U", "program": "dft", "energy_above_hull_meV_per_atom": 18, "magnetic_order": "antiferromagnetic"}, "notes_on_the_results": {"notes": ["Because of the f moments of Np, none of the figures below is given as a value.", "They are fitted to E = −Σ J e·e over pairs of unit vectors, so a positive J favours parallel spins. There are 7 couplings, out to 7.3 Å, which take in those of longer bonds. Of the couplings, 3 are too small to tell from none, and taken as none. The fit misses the energies by 0.00 meV per spin, where those energies span 1.2 meV per spin. The spins are Np 2.0 μB, by the orders' net moments. Spin–orbit coupling is left out, and the functional describes the f moments of Np badly, so what follows may be far from the truth.", "The chief couplings in meV, each with the first atom's number of such neighbours and how their spins lie: Np–Np −0.89 (1 at 4.54 Å, opposed), −0.16 (2 at 4.57 Å, opposed), +0.01 (2 at 5.58 Å, parallel), 0.00 (2 at 6.96 Å, parallel).", "All of one atom's couplings add up to: Np +1.22 meV. In such a sum each counts as positive where it favours this order. In the model, parallel spins lie 1.2 meV per spin above this order, with the structure held.", "Cooled in UppASD, the model ends in another collinear order, under 0.01 meV per spin below this order. That gain is 0.7% of the cooled state's energy. In that state the Np–Np pairs at 6.96 Å that are parallel in this order have a mean cosine of −1.00. The gain is under twice what the fit misses its own energies by, so it doesn't show which state is really lower.", "In a classical Monte Carlo (UppASD) the cooled state orders at 1.3 K, against 4.8 K in mean field. That state isn't the collinear order that was calculated, but is nearly level with it and has no net moment either. In one direction its order has next to no stiffness, since its layers or chains are hardly coupled or since couplings cancel, and a lone layer or chain of such spins never quite orders. So the Monte Carlo's figure is only an estimate: the temperature at which the order spreads across the finite sample that was simulated, or across one of its layers. Whether and where the real crystal orders would depend on its anisotropy and on quantum fluctuations, which are left out. The Curie–Weiss temperature is −4.5 K for these classical spins.", "The remaining notes are on the crystal's structure and ground state.", "The crystal's relaxation moved far from the starting structure."]}, "run_times": {"this_property": ["r²SCAN+U single point, 15 runs (spin-polarised): from 37 s (28 atoms, 3×3×3 k-mesh) to 4.1 min (56 atoms, 15 k-points) on 16 vCPUs (Intel Xeon), summing to 25 min.", "UppASD, classical Heisenberg Monte Carlo temperature scan with the model's ground state (4 spins and 14 couplings per cell, supercells of some thousands of spins): 34 s on 16 vCPUs (AMD EPYC).", "Together these used 6.9 vCPU-hours."]}}